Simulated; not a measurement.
{"formula": "ZnMnF5", "space_group": "C2/c", "property": "dielectric response", "method": {"name": "r²SCAN+U (U = 1.7 eV on Mn) finite displacements for the vibrations and the Born charges, by forces and Berry phases, and HSE06 perturbation theory for the electronic permittivity, at 0 K, in its magnetic order", "program": "dft", "known_error": "In our tests of this method on magnetic insulators in which HSE06 gave a value, most of them with a U, the electronic permittivity was typically 5% from the measured one (12 crystals, whose mean errors reached 10%), and the static one typically 7% (15, many measured at room temperature, whose mean errors reached 21%)."}, "notes": ["Perturbation theory here doesn't take r²SCAN with spin, so the electronic permittivity is HSE06's, on the same structure.", "The indices and the reflectance, at normal incidence, hold well below the gap and above the vibrations, and the polarisability is by Clausius and Mossotti's relation. A single permittivity is a mean over directions, and the single index and the reflectance follow from the mean electronic permittivity. The principal indices are listed lowest first, and the birefringence is their spread.", "Tensors have x along a and y in the plane of a and b, and a Born tensor is that of the atom at its site's listed position, with a row for each direction of the field. An element's sites are numbered in the structure's order.", "The listed frequencies are harmonic, at Γ and transverse, with each degenerate set given once. Stability away from Γ wasn't calculated.", "The remaining notes are on the crystal's structure and ground state.", "In our tests on five chlorides and bromides, the gap in r²SCAN with a U was up to 1.5 eV too narrow. We have tested no fluoride, whose gap may be several eV too narrow.", "r²SCAN+U can choose the wrong magnetic order, or give one to a crystal that really has none."], "caution": "Some of these results are doubtful; see the notes after them.", "values": {"static_permittivity": 7.89, "electronic_permittivity": 2.4, "ionic_permittivity": 5.49, "refractive_index": 1.55, "principal_refractive_indices": [1.481, 1.566, 1.597], "birefringence": 0.116, "reflectance_below_the_gap": 0.046, "electronic_polarisability_Å3_per_formula_unit": 6.71, "static_permittivity_tensor": [[7.97, 0, -2.83], [0, 6.2, 0], [-2.83, 0, 9.5]], "electronic_permittivity_tensor": [[2.47, 0, 0.15], [0, 2.45, 0], [0.15, 0, 2.27]], "born_charges_e": [{"site": "Zn", "mean": 2.48, "tensor": [[2.62, 0, 0.13], [0, 2.61, 0], [0.25, 0, 2.23]]}, {"site": "Mn", "mean": 3.2, "tensor": [[3.32, -0.06, 0.41], [0.09, 3.32, 0.18], [0.27, -0.15, 2.94]]}, {"site": "F1", "mean": -1.18, "tensor": [[-0.88, 0, 0.42], [0, -1.3, 0], [0.39, 0, -1.36]]}, {"site": "F2", "mean": -1.13, "tensor": [[-0.7, -0.32, 0.22], [-0.24, -1.74, 0.28], [0.23, 0.42, -0.94]]}, {"site": "F3", "mean": -1.12, "tensor": [[-1.83, -0.13, -0.7], [-0.02, -0.57, 0.01], [-0.69, -0.05, -0.96]]}], "infrared_active_frequencies_cm-1": [62, 129, 134, 148, 150, 182, 200, 201, 212, 235, 267, 292, 296, 333, 351, 362, 371, 540, 543, 602, 642], "permittivity_that_each_adds": [1.66, 0.01, 0.26, 0.18, 0.09, 0.4, 0.5, 0.14, 0.76, 0.1, 0.0, 0.03, 0.32, 0.0, 0.11, 0.11, 0.09, 0.06, 0.24, 0.37, 0.04], "other_optical_frequencies_cm-1": [28, 66, 86, 91, 138, 176, 210, 225, 226, 249, 267, 291, 342, 358, 418, 438, 600, 609], "highest_polar_longitudinal_frequency_cm-1": 732}, "structure": {"cell": {"a": 8.632, "b": 5.965, "c": 7.848, "beta": 118.87}, "sites": [["Zn", "4e", 0, 0.4747, 0.25], ["Mn", "4a", 0, 0, 0], ["F", "4e", 0, 0.1435, 0.25], ["F", "8f", 0.0309, 0.2984, 0.9492], ["F", "8f", 0.2409, 0.0387, 0.642]], "relaxed_in": "r²SCAN+U (U = 1.7 eV on Mn)", "starting_structure": "a calculated one from the Materials Project"}, "ground_state": {"method": "r²SCAN+U", "program": "dft", "energy_above_hull_meV_per_atom": 34, "magnetic_order": "antiferromagnetic"}, "notes_on_the_results": {"notes": ["Of the 5.49 that the ions add to the mean permittivity, 1.66 comes from the vibration at 62 cm⁻¹ (kinetic energy 63% F, 22% Mn and 15% Zn), 0.76 from that at 212 cm⁻¹ (55% F, 26% Mn and 20% Zn) and 0.50 from that at 200 cm⁻¹ (46% F, 38% Mn and 16% Zn). The polar vibrations' mean frequency, weighted by what each adds and taken over inverse squares, is 103 cm⁻¹.", "The lowest optical vibration's kinetic energy is 96% F, and the highest one's 72% F and 28% Mn.", "The lowest vibration at Γ, at 28 cm⁻¹, is too near zero to tell whether the crystal would distort.", "The structure's symmetry forbids piezoelectricity.", "For comparison, the crystal was relaxed again and calculated wholly in PBEsol, with a U of 3.9 eV on Mn. Its volume there is 0.9% larger. Its gap on the k-mesh is then 2.06 eV. That gives a mean electronic permittivity of 2.83 and a static one of 8.22, with the lowest vibration at 28 cm⁻¹. That relaxation, and any run in PBEsol with phonons or Berry phases, count in this record's times, but not in its values."]}, "run_times": {"this_property": ["r²SCAN+U finite-difference Γ-point phonons with their ground state (28 atoms, 48 k-points, spin-polarised): 9.6 min on 16 vCPUs (Intel Xeon).", "r²SCAN+U single point with Berry-phase polarisation, 22 runs (28 atoms, 80 k-points, spin-polarised): 29 s to 1.9 min each on 16 vCPUs (Intel Xeon), summing to 21 min.", "HSE06 single point (28 atoms, 18 k-points, spin-polarised): 5.7 min on 16 vCPUs (Intel Xeon).", "HSE06 DFPT permittivity and Born charges with their ground state (28 atoms, 18 k-points, further k-points of its own for the field's response, spin-polarised): 12 min on 32 vCPUs (AMD EPYC).", "PBEsol+U single point, 2 runs (28 atoms, 30 k-points, spin-polarised): 11 to 17 s each on 4 vCPUs (AMD EPYC).", "PBEsol+U single point (28 atoms, 120 k-points, spin-polarised): 17 s on 16 vCPUs (AMD EPYC).", "PBEsol+U search for the lowest filling of the orbitals (28 atoms, 8 k-points, spin-polarised, light settings): 10 s on 4 vCPUs (AMD EPYC).", "PBEsol+U relaxation (28 atoms, 30 k-points, spin-polarised, 6 steps): 17 s on 16 vCPUs (AMD EPYC).", "PBEsol+U single point with band energies, 2 runs (28 atoms, 120 k-points, spin-polarised): 21 s (bands at 20 k-points) and 31 s (bands at 85 k-points) on 16 vCPUs (AMD EPYC).", "PBEsol+U DFPT Γ-point phonons, permittivity and Born charges with their ground state (28 atoms, 48 k-points, further k-points of its own for the field's response, spin-polarised): 6.0 min on 16 vCPUs (Intel Xeon).", "Together these used 18 vCPU-hours."]}}